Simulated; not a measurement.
{"step": "Al(acac)(CH3)* → Al(CH3)* + acac*", "abbreviations": {"acac": "acetylacetonate, C5H7O2"}, "face": "θ-CuAl₂(101)", "about": "Part of a network of reactions for the thermal atomic layer deposition of CuAl2 on itself. The slab was cut from the crystal at rev-vdW-DF2's lattice (a = 6.044, c = 4.870 Å), and is 6.3 Å thick, with its lowest 42% of atoms held and Al and Cu outermost. In rev-vdW-DF2 its surface energy is 20% above that of the lowest face that was tried, (001), at chemical potentials midway between those of the film's equilibria with its two neighbouring solids. In rev-vdW-DF2's tests of this slab with Cl, CO and an adatom, a finer k-mesh than the energies' moved an energy of adsorption by up to 0.03 eV (2.5%), a wider cell (where the site was the same) by 0.01 eV (1.1%), and more held layers by 0.11 eV (10.4%), where the percentages are of those energies' mean size. By rev-vdW-DF2's static energies this ending would take up more Al even at the film's Al-poor limit, so a lone fragment here binds to a face that would probably be partly covered. The film is taken to be this form of the crystal, though it may grow in another, or be amorphous.", "method": "Plane-wave PAW DFT in our DFT code. rev-vdW-DF2 made the structures and vibrations, from starts that learned potentials proposed, and r²SCAN+rVV10, optB88-vdW and RPBE are single points on those structures. optB88-vdW is close kin to rev-vdW-DF2, so their agreement shows little, and RPBE has no dispersion, so it binds large fragments too weakly. A star marks what is adsorbed. Each fragment is alone in its cell on a clean face, where a film that grows is crowded and rough. Energies are electronic, with no zero-point energy unless they say so. The slab is Al48Cu24, with its lowest 30 atoms held, in a cell of 1.41 nm² by 25 Å, with a dipole correction. Its k-mesh is 2×2 shifted for structures and 3×3 shifted for energies, which are extrapolated from a Gaussian smearing of 0.2 eV. Each energy had a search for lower electronic states. rev-vdW-DF2's also tested for a magnet, and the other methods have spin only where it found one. Wavenumbers are with the slab held still, so by the reduced mass the stretch of a bond to one of its atoms is too low, by up to about half where that atom is much the lighter. Reactants and products are each at their lowest found, and apart, from runs that aren't among those timed here. Atoms count as bonded within 1.22 times the sum of their covalent radii plus 0.1 Å, and hollows of different stacking aren't told apart.", "search": "The learned potential PET-MAD began 32 scans, and refined the lowest, which it also tried at 24 other places. Another learned potential climbed from 32 copies of the lowest tops. DFT tried 3 of the lowest paths, and a lower one may exist. Moves between sites and conformers are taken to be faster than the step. One calculator jumped between all these structures, which is the likely cause of any warning on its trajectory's energy.", "known_errors": ["Against 15 barriers of small molecules on Ru, Rh, Ir and NiAl, derived from measurements (three are those of functionals that match molecular beams, one of them RPBE), the mean absolute error was 0.41 eV (46% of the mean size) in rev-vdW-DF2, 0.50 (55%) in r²SCAN+rVV10, 0.35 (39%) in optB88-vdW and 0.16 (18%) in RPBE. On average rev-vdW-DF2 put the 7 from the gas 0.56 eV (77%) too low, the 5 splittings on the surface 0.29 eV (31%) too low and the 3 recombinations 0.28 eV (22%) too high. In rev-vdW-DF2, 29 differences between them of over 0.2 eV (0.87 on average) were 58% off, and 86% had the right sign. So rev-vdW-DF2 missed our pass mark (0.2 eV and 25%, with differences under 50% off and 85% right in sign). RPBE met it. Trends between faces are barely tested. No measured case had a halogen, a precursor or a large ligand, or was on Mo or a silicide.", "In all 26 whole reactions that were checked against tabulated enthalpies (of metal halides, carbonyls and RuO₄), all four methods put the way from the gaseous precursor to the film too far uphill, by a mean 1.6 to 1.9 eV a molecule (47% to 57% of the mean size). Their spread doesn't show this error, and how it's shared among the steps is unknown.", "A random 162 steps were searched again on PET-MAD alone, about three times as hard and from another seed. In rev-vdW-DF2 its top was over 0.1 eV lower (about 14% of a typical barrier) in 24, and that much higher in 11. Only 10 of the lower ones were converged saddles that lead to the products, and those were at most 0.5 eV lower.", "As a test of the program alone, VASP made r²SCAN+rVV10 single points on the same structures for 1099 steps of smaller fragments without spin. Its barriers differed from our DFT code's by a mean 0.004 eV (0.6% of their mean size), and by at most 0.03."], "outcome": "The top is a saddle that was converged on DFT's forces, with a negative curvature along its mode. DFT relaxations from its two sides gave the structures before and after it. Those could stop at 0.05 eV/Å, so either may be a shelf and no true minimum. It's the highest point of a path of several stages, not all of which DFT followed.", "top_above_the_reactants_eV": {"rev-vdW-DF2": 1.41, "r²SCAN+rVV10": 1.45, "optB88-vdW": 1.5, "RPBE": 0.96, "range": "0.54 eV, 41% of their mean size (0.09 eV without RPBE)"}, "reaction_energy_eV": {"rev-vdW-DF2": 0.8, "r²SCAN+rVV10": 0.76, "optB88-vdW": 0.94, "RPBE": 0.19, "range": "0.75 eV, 112% of their mean size (0.18 eV without RPBE)", "signs": "agree"}, "rates": {"about": "By transition-state theory, at kT/h over the highest in free energy of the top and the two sides, with no tunnelling, diffusion or count of equivalent paths. Where two fragments meet, a constant is per site, and is to be multiplied by both coverages. The adsorbate's atoms vibrate harmonically on a rigid slab, with imaginary modes and those under 50 cm⁻¹ raised to that, which understates the entropy of what is loosely bound.", "°C": [200, 300, 400], "forward": {"rev-vdW-DF2_zero_point_change_to_the_top_eV": -0.04, "rev-vdW-DF2_prefactor_over_the_top_at_300_°C_per_s": "4.6e+14", "log10_rate_constant_per_s": {"rev-vdW-DF2": [-0.1, 2.6, 4.4], "r²SCAN+rVV10": [-0.5, 2.2, 4.2], "optB88-vdW": [-1.1, 1.8, 3.8], "RPBE": [4.8, 6.6, 7.9], "range": [5.9, 4.8, 4.1], "range_without_RPBE": [1.0, 0.8, 0.6]}}, "backward": {"rev-vdW-DF2_zero_point_change_to_the_top_eV": -0.02, "rev-vdW-DF2_prefactor_over_the_top_at_300_°C_per_s": "1.3e+12", "log10_rate_constant_per_s": {"rev-vdW-DF2": [5.7, 6.8, 7.6], "r²SCAN+rVV10": [4.9, 6.2, 7.1], "optB88-vdW": [6.2, 7.3, 8.0], "RPBE": [4.2, 5.6, 6.5], "range": [2.0, 1.7, 1.5], "range_without_RPBE": [1.3, 1.1, 0.9]}}}, "in_rev-vdW-DF2": {"apart": {"Al(acac)(CH3)*": "Al to 2 Al and 1 Cu; C to 1 Al; O to 1 Al (×2)", "Al(CH3)*": "Al to 5 Al and 1 Cu", "acac*": "O to 1 Al (×2)"}, "along_the_path": {"before": {"eV_against_the_top_on_the_structures_mesh": -0.22, "parting_Al1–O19_Å": 1.9, "bonded": "Al to 2 Al and 1 Cu; O to 1 Al (×2)"}, "top": {"eV_against_the_top_on_the_structures_mesh": 0.0, "parting_Al1–O19_Å": 2.53, "bonded": "Al to 2 Al and 1 Cu; O to 1 Al (×2)"}, "after": {"eV_against_the_top_on_the_structures_mesh": -0.38, "parting_Al1–O19_Å": 4.58, "bonded": "Al to 5 Al and 1 Cu; O to 1 Al (×2)"}}, "at_the_top": {"bonds_to_the_slab_Å": {"Al1–Cu(s)": [2.39], "Al1–Al(s)": [2.64, 3.1], "O11–Al(s)": [1.82], "O19–Al(s)": [1.86]}, "own_bonds_Å": {"Al1–C2": 1.96, "C6–C10": 1.5, "C10–O11": 1.29, "C10–C12": 1.41, "C12–C14": 1.39, "C14–C15": 1.49, "C14–O19": 1.31}, "bader_charge_e": -0.51, "bader_charges_e": {"Al1": 1.33, "C2": -0.72, "C6": 0.0, "C10": 0.74, "O11": -1.36, "C12": -0.02, "C14": 0.67, "C15": 0.01, "O19": -1.38}, "work_function_eV": {"clean": 4.6, "with_it": 3.62}, "d_band_centre_of_the_bonded_atoms_when_clean_eV": -3.3, "largest_move_of_a_slab_atom_Å": 0.33, "wavenumbers_cm-1": "134i 37 54 68 81 90 108 109 114 121 142 147 170 183 206 217 310 355 462 481 507 610 623 625 627 640 800 924 936 994 1004 1009 1014 1154 1181 1250 1335 1343 1347 1388 1394 1395 1409 1412 1428 1460 1526 2883 2898 2927 2966 2977 3009 3018 3047 3048 3106", "structure_Å": "Al1 0.00 0.00 1.38; C2 -0.46 -0.19 3.28; H3 -1.40 0.34 3.50; H4 0.33 0.24 3.92; H5 -0.59 -1.25 3.54; C6 0.93 -5.15 3.26; H7 1.23 -5.97 2.58; H8 1.39 -5.31 4.25; H9 -0.17 -5.22 3.35; C10 1.30 -3.85 2.64; O11 0.78 -3.57 1.50; C12 2.21 -2.98 3.28; H13 2.64 -3.33 4.22; C14 2.70 -1.77 2.79; C15 3.85 -1.07 3.45; H16 4.15 -1.55 4.38; H17 3.60 -0.01 3.63; H18 4.70 -1.09 2.74; O19 2.21 -1.18 1.72; Al(s) 0.15 -1.12 -1.01; Cu(s) 1.13 1.27 -0.30; Al(s) 2.73 -0.59 0.04; Al(s) -0.07 -4.18 0.01"}}, "run_times": ["a search for a fragment's poses with the learned potential PET-MAD (91 atoms): 654 s on 16 vCPUs (AMD EPYC).", "a search for a step's saddles with the learned potential PET-MAD (91 atoms): 2,274 s on 16 vCPUs (AMD EPYC).", "rev-vdW-DF2 search for a saddle and its ends in our DFT code, with the learned potential PET-MAD choosing the steps, 2 runs (91 atoms): 648 to 753 s each on 16 vCPUs (AMD EPYC).", "rev-vdW-DF2 relaxation of a slab in our DFT code (72 atoms): 53 s on 16 vCPUs (Intel Xeon).", "rev-vdW-DF2 single point on a slab in our DFT code, with a search for lower electronic states, 3 runs (72 to 91 atoms): 18 to 295 s each on 16 vCPUs (AMD EPYC, Intel Xeon).", "r²SCAN+rVV10 single point on a slab in our DFT code, with a search for lower electronic states, 2 runs (72 to 91 atoms): 176 to 322 s each on 16 vCPUs (AMD EPYC, Intel Xeon).", "optB88-vdW single point on a slab in our DFT code, with a search for lower electronic states, 2 runs (72 to 91 atoms): 32 to 63 s each on 16 vCPUs (AMD EPYC, Intel Xeon).", "RPBE single point on a slab in our DFT code, with a search for lower electronic states, 2 runs (72 to 91 atoms): 27 to 63 s each on 16 vCPUs (AMD EPYC, Intel Xeon).", "searches for saddles and their ends with a learned potential, and not DFT (91 atoms): 36 s on one shared H100.", "rev-vdW-DF2 force constants of an adsorbate by finite differences in our DFT code, 4 runs (91 atoms): 452 to 1,926 s each on 16 vCPUs (AMD EPYC, Intel Xeon)."]}